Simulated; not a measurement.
{"formula": "Tl2SiS3", "space_group": "P-1", "property": "lattice thermal conductivity", "of": {"temperature_K": 300}, "method": {"name": "the phonons' Boltzmann equation with three-phonon, four-phonon and isotope scattering, and wave-like tunnelling between branches, on forces from r²SCAN+rVV10", "program": "The DFT code, phono3py 4.13 and FourPhonon 1.3, with our own scripts for the force constants", "known_error": "In our test of r²SCAN near 300 K on 7 crystals with such strongly damped phonons, it was typically a factor of 1.4 from the measured value, and mostly too low."}, "notes": ["The crystal is taken as perfectly ordered, and any mixing of its elements on one kind of site, as in a solid solution, would usually lower the conductivity, and greatly if their masses differ widely.", "The conductivity is a mean over directions, for the perfect lattice as it is at 0 K, whether or not that survives to this temperature.", "The force constants were fitted to the forces in 142 randomly displaced supercells, with Born charges found by perturbation theory with r²SCAN.", "The strongest bonds set the cubic forces' share, which says little of a loosely held atom.", "The carriers' medians are weighted by the heat that each mode carries, and that of the free path needn't be the product of the other two. These medians follow whichever modes still carry the heat, so more scattering can raise them.", "Branches are counted from the lowest at each wavevector.", "The phonons' mesh has 693 wavevectors, and a listed mode's share of the heat is that of all its equivalent wavevectors together. The modes nearest Γ also stand for the longer waves that the mesh misses, so their shares, and those of the lowest frequencies, depend on the mesh. The four-phonon rates are sampled at random, so the lifetime and share of a mode that is scattered mostly that way can be far off.", "Tunnelling between branches is in the conductivity, and is left out of the shares of the heat and of the medians.", "An element's sites are numbered in the order in which the structure lists them.", "Wavevectors q are in the reciprocal axes of the conventional cell.", "The vibrations are calculated without spin–orbit coupling, which can shift them with such heavy atoms.", "The remaining notes are on the crystal's structure and ground state.", "The gap in r²SCAN+rVV10 is typically 20 to 30% too narrow, by our tests.", "With spin–orbit coupling a gap in r²SCAN+rVV10 is usually too narrow, so it needn't be nearer the real one than the gap without."], "caution": "Some of these results are doubtful; see the notes after them.", "structure": {"cell": {"a": 6.549, "b": 6.681, "c": 8.328, "alpha": 68.2, "beta": 90.86, "gamma": 68.52}, "sites": [["Tl", "2i", 0.0592, 0.1115, 0.1713], ["Tl", "2i", 0.3112, 0.2574, 0.6098], ["Si", "2i", 0.4538, 0.4318, 0.1789], ["S", "2i", 0.1277, 0.5076, 0.2269], ["S", "2i", 0.2996, 0.7474, 0.5977], ["S", "2i", 0.479, 0.7511, 0.9962]], "relaxed_in": "r²SCAN+rVV10", "starting_structure": "a calculated one from the Materials Project"}, "values": {"conductivity_W_per_m_K": 0.45, "conductivity_by_axis_W_per_m_K": {"a": 0.44, "b": 0.45, "c": 0.5}, "principal_conductivities_W_per_m_K": [0.35, 0.45, 0.54], "isotopically_pure_conductivity_W_per_m_K": 0.45, "conductivity_in_100_nm_grains_W_per_m_K": 0.4, "conductivity_by_axis_within_one_100_nm_grain_W_per_m_K": {"a": 0.39, "b": 0.41, "c": 0.44}, "frequency_below_which_heat_is_carried_in_100_nm_grains_cm-1": {"50%": 22, "90%": 193}, "percent_of_heat_by_the_lowest_three_branches_in_100_nm_grains": 63, "lattice_thermal_diffusivity_mm2_per_s": 0.31, "isochoric_heat_capacity_MJ_per_m3_K": 1.44, "heat_carriers": {"median_free_path_nm": 9.0, "median_speed_km_per_s": 1.2, "median_lifetime_ps": 7.3, "percent_of_heat_capacity_that_carries_half_the_heat": 0.87}, "frequency_below_which_heat_is_carried_cm-1": {"50%": 20, "90%": 179}, "percent_of_heat_by_frequency_cm-1": {"0 to 50": 78, "50 to 100": 7, "100 to 150": 4, "150 to 200": 4, "200 to 250": 2, "250 to 300": 0, "300 to 350": 0, "350 to 400": 0, "400 to 450": 0, "over 450": 5}, "percent_of_heat_by_branch": {"1": 24, "2": 23, "3": 21, "4": 2, "5": 1, "6": 1, "7 to 36": 27}, "modes_that_carry_the_most_heat": [{"branch": 3, "at": "q = (1/11, 0, 0)", "equivalent_wavevectors": 2, "frequency_cm-1": 13, "speed_km_per_s": 2.6, "lifetime_ps": 22, "percent_of_heat": 2.6}, {"branch": 3, "at": "q = (0, 1/9, 0)", "equivalent_wavevectors": 2, "frequency_cm-1": 16, "speed_km_per_s": 2.4, "lifetime_ps": 19, "percent_of_heat": 2.2}, {"branch": 2, "at": "q = (1/11, 0, 0)", "equivalent_wavevectors": 2, "frequency_cm-1": 9, "speed_km_per_s": 2.0, "lifetime_ps": 32, "percent_of_heat": 2.2}, {"branch": 2, "at": "q = (0, 0, 1/7)", "equivalent_wavevectors": 2, "frequency_cm-1": 9, "speed_km_per_s": 1.8, "lifetime_ps": 28, "percent_of_heat": 2.1}, {"branch": 3, "at": "q = (0, 0, 1/7)", "equivalent_wavevectors": 2, "frequency_cm-1": 18, "speed_km_per_s": 2.6, "lifetime_ps": 12, "percent_of_heat": 1.8}, {"branch": 3, "at": "q = (0, 1/9, 1/7)", "equivalent_wavevectors": 2, "frequency_cm-1": 17, "speed_km_per_s": 2.4, "lifetime_ps": 14, "percent_of_heat": 1.7}, {"branch": 1, "at": "q = (0, 1/9, 0)", "equivalent_wavevectors": 2, "frequency_cm-1": 7, "speed_km_per_s": 1.6, "lifetime_ps": 31, "percent_of_heat": 1.5}, {"branch": 2, "at": "q = (1/11, 1/9, 0)", "equivalent_wavevectors": 2, "frequency_cm-1": 10, "speed_km_per_s": 1.8, "lifetime_ps": 23, "percent_of_heat": 1.5}], "heat_capacity_weighted_anharmonic_linewidth_percent_of_frequency": 6.2, "cubic_forces_at_classical_thermal_displacements_percent_of_harmonic": 19, "four_phonon_percent_of_heat_carrying_phonons_scattering": 20, "tunnelling_percent_of_conductivity": 26}, "ground_state": {"method": "r²SCAN+rVV10", "program": "dft", "energy_above_hull_meV_per_atom": 0, "magnetic_order": "none"}, "notes_on_the_results": {"notes": ["The direction of the lowest principal value lies 32° from the normal to b and c.", "The conductivity would be 22% higher without four-phonon scattering, and unchanged in the relaxation-time approximation.", "Our own correction for the longest sound waves, which phono3py's mesh samples poorly, gives 10% of the conductivity.", "The grains' walls are taken to scatter every phonon. The conductivity in grains includes 0.12 W/(m K) of tunnelling, which was calculated again with the walls' scattering added to the modes' widths. The values by axis within one grain include tunnelling.", "Tunnelling isn't calculated again for the mean values without four-phonon scattering and with one isotope of each element, but is held at 0.12 W/(m K).", "By the fitted force constants, the lowest optical mode at Γ is 32 cm⁻¹, with 95% of its kinetic energy on Tl (79% on Tl1 and 16% on Tl2); and the lowest mode of the waves that double the cell, at q = (1/2, 0, 0), is 17 cm⁻¹, with 87% of its kinetic energy on Tl (68% on Tl1 and 19% on Tl2) and 12% on S. Under 40 cm⁻¹ the fit can be off by tens of cm⁻¹, and can hide a weak instability. A mode can be low because its atoms are heavy, so these shares needn't show which atom is held most loosely.", "At 300 K its phonons are strongly damped. Heat then also shifts their frequencies, which is left out, and can change the value by a third or more.", "A separate calculation of its harmonic spectrum, by frozen waves, found no imaginary mode at its own wavevectors.", "The remaining notes are on the crystal's structure and ground state.", "Learned potentials relaxed some other structures of this formula and put them higher, and DFT didn't calculate them, so one may still be lower."]}, "run_times": {"this_property": ["Drawing of randomly displaced supercells: 1 s on 4 vCPUs (AMD EPYC).", "r²SCAN+rVV10 single point, 146 runs: from 6 s (36 atoms, 6 k-points) to 26 s (60 atoms, 16 k-points) on 16 vCPUs (AMD EPYC), summing to 25 min.", "r²SCAN DFPT permittivity and Born charges with their ground state (12 atoms, 48 k-points, further k-points of its own for the field's response): 36 s on 16 vCPUs (AMD EPYC).", "phono3py and FourPhonon, phonon Boltzmann transport with three-phonon scattering and randomly sampled four-phonon processes, after a fit of force constants to given forces (12 atoms, 693 three-phonon q-points): 6.2 min on 16 vCPUs (AMD EPYC).", "Together these used 8.5 vCPU-hours."]}}